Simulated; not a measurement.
{"formula": "Si", "space_group": "Cmcm", "property": "point defect", "of": {"defect": "Ge on Si's site", "site": ["Si", "8f", 0, 0.2427, 0.0549]}, "method": {"name": "DD-RSH-CAM supercell at one k-point, with the atoms held where r²SCAN left them after a search in PBEsol, and corrected for its size", "program": "VASP 6.6.1, with our DFT code for the band gap and the permittivities, and pydefect 0.10.1 for the correction", "known_error": "This sort of defect wasn't checked systematically, but donors' levels deeper than 0.1 eV were 0.4 eV from measured ones on average, and anion vacancies' 0.2 eV."}, "notes": ["Only the nearest neighbours are listed, so longer bonds may be left out."], "caution": "The crystal's structure or ground state is in some doubt; see the notes after the results.", "values": {"host_band_gap_eV": 1.0, "stable_charges": [0], "transition_levels": []}, "structure": {"cell": {"a": 3.83, "b": 10.719, "c": 12.685}, "sites": [["Si", "8f", 0, 0.0287, 0.0906], ["Si", "8f", 0, 0.2427, 0.0549], ["Si", "8f", 0, 0.4287, 0.1573]], "relaxed_in": "r²SCAN", "starting_structure": "a calculated one from the Materials Project"}, "ground_state": {"method": "r²SCAN", "program": "our DFT code", "energy_above_hull_meV_per_atom": 110, "magnetic_order": "none"}, "notes_on_the_results": {"notes": ["Charges from +2 to −2 were calculated, in a supercell of 60 atoms whose images lie 10.7 Å apart. There, at one mean-value k-point, away from Γ, VASP relaxed 15 defect structures with PBEsol, and then, with r²SCAN, the best at each charge that the defect held. A relaxation stops, often at its first step in the second functional, once it is predicted to gain under 4 meV more in the first or 8 meV in the second, and that gain is counted. One that runs out of steps may have up to 50 meV left. The size correction (after Kumagai and Oba) uses a static permittivity of 10.4 to 12.9 by axis. Of three sites it is on the one that is lowest at a charge of 0, by 0.00 and 0.02 eV in PBEsol. Its other charges were started only there, and on another site its levels may differ.", "VASP then ran DD-RSH-CAM on one of the defect's structures and on the perfect cell, with the atoms held. Those are the states that were stable in r²SCAN or might become so, and the hybrid hasn't tested any other charge. The valence-band top is the perfect cell's highest level, moved by r²SCAN's step from its k-point to the true top, and the gap of 1.0 eV is DD-RSH-CAM's by our DFT code. DD-RSH-CAM's share of exact exchange falls from 100% at short range to 9% at long range, which is the inverse of the crystal's electronic permittivity, and is half way between at 0.4 Å.", "The defect is neutral at every Fermi level, with no level found in the gap. No positive state was found to be stable in the gap. No negative state was found to be stable in the gap.", "Counting from the valence-band top, the study from r²SCAN's energies, in HSE06's gap of 1.0 eV, has no level in the gap.", "At a charge of 0, it has 4 Si at 2.38 to 2.43 Å, where Si had 4 Si at 2.34 to 2.38 Å.", "The remaining notes are on the crystal's structure and ground state.", "Another structure of this formula, a measured one (COD 4104917) in space group Fd-3m, lies 110 meV per atom below the crystal.", "At its size, the gap in r²SCAN is typically 20 to 40% too narrow, by our tests, and can be under half the real one."]}, "run_times": {"this_property": ["Our DFT code, r²SCAN DFPT permittivity and Born charges with their ground state (12 atoms, 180 k-points, 640-point k-mesh for the density and further k-points of its own for the field's response): 65 s on 16 vCPUs (AMD EPYC).", "Our DFT code, RPA@r²SCAN dielectric matrix at one q-point with its ground state (12 atoms, 3 k-points, 1,086 empty bands, 150 eV screening cutoff): 14 s on 16 vCPUs (AMD EPYC).", "Our DFT code, DD-RSH-CAM single point (12 atoms, 96 k-points): 45 s on 16 vCPUs (AMD EPYC).", "Our DFT code, DD-RSH-CAM's screened stand-in single point with band energies (12 atoms, 96 k-points, bands at 2 k-points): 88 s on 16 vCPUs (AMD EPYC).", "Our DFT code, r²SCAN single point (12 atoms, 40 k-points): 6 s on 4 vCPUs (AMD EPYC).", "Our DFT code, HSE06 single point with band energies (12 atoms, 96 k-points, bands at 2 k-points): 2.2 min on 16 vCPUs (AMD EPYC).", "Our DFT code, r²SCAN single point with band energies (12 atoms, 96 k-points, bands at 4 k-points): 9 s on 4 vCPUs (AMD EPYC).", "Our DFT code, r²SCAN DFPT Γ-point phonons, permittivity and Born charges with their ground state (12 atoms, 180 k-points, 640-point k-mesh for the density and further k-points of its own for the field's response): 2.1 min on 16 vCPUs (AMD EPYC).", "pydefect, finite-size charge corrections, 12 runs: 2 s each on 4 vCPUs (Intel Xeon), summing to 24 s.", "Its runs, timed or not, include those on the perfect crystal, and the semilocal search for the defect's structures."]}}